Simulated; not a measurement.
{"formula": "SrSc2S4", "space_group": "Pnma", "property": "point defect", "of": {"defect": "Zr on Sc's site", "site": ["Sc", "4c", 0.0811, 0.25, 0.9014]}, "method": {"name": "HSE06 supercell at one k-point, with the atoms held where r²SCAN left them after a search in PBEsol, and corrected for its size", "program": "VASP 6.6.1, with our DFT code for the band gap and the permittivities, and pydefect 0.10.1 for the correction", "known_error": "Twenty donors' levels were 0.13 eV from measured ones on average, but the eight deeper than 0.1 eV were 0.3 off and the worst 1.2."}, "notes": ["Charges from +1 to −1 were calculated, in a supercell of 84 atoms whose images lie 11.4 Å apart. There, at one mean-value k-point, away from Γ, VASP relaxed twelve defect structures with PBEsol, and then, with r²SCAN, the best at each charge that the defect held. A relaxation stops, often at its first step in the second functional, once it is predicted to gain under 4 meV more in the first or 8 meV in the second, and that gain is counted. One that runs out of steps may have up to 50 meV left. The size correction (after Kumagai and Oba) uses a static permittivity of 15.1 to 18.8 by axis. Of two sites it is on the one that is lowest at a charge of +1, by 0.10 eV in PBEsol. Its other charges were started only there, and on another site its levels may differ.", "Only the nearest neighbours are listed, so longer bonds may be left out.", "The remaining notes are on the crystal's structure and ground state.", "The gap in r²SCAN is typically 20 to 30% too narrow, by our tests."], "caution": "Some of these results are doubtful; see the notes after them.", "values": {"host_band_gap_eV": 2.33, "stable_charges": [1, 0], "further_charges_may_be_stable": true, "transition_levels": [{"charges": "+1/0", "above_valence_band_eV": 2.15, "below_conduction_band_eV": 0.18}]}, "structure": {"cell": {"a": 11.692, "b": 3.793, "c": 13.707}, "sites": [["Sr", "4c", 0.2392, 0.25, 0.1661], ["Sc", "4c", 0.0598, 0.25, 0.3903], ["Sc", "4c", 0.0811, 0.25, 0.9014], ["S", "4c", 0.0863, 0.25, 0.5747], ["S", "4c", 0.2964, 0.25, 0.8398], ["S", "4c", 0.3777, 0.25, 0.5269], ["S", "4c", 0.4721, 0.25, 0.2844]], "relaxed_in": "r²SCAN", "starting_structure": "a measured one from the Crystallography Open Database"}, "ground_state": {"method": "r²SCAN", "program": "our DFT code", "energy_above_hull_meV_per_atom": 0, "magnetic_order": "none"}, "notes_on_the_results": {"notes": ["VASP then ran HSE06 on three of the defect's structures and on the perfect cell, with the atoms held. Those are the states that were stable in r²SCAN or might become so, with any other spin that lay lowest in PBEsol but that neither of the two could hold, and the hybrid hasn't tested any other charge. The valence-band top is the perfect cell's highest level, moved by r²SCAN's step from its k-point to the true top, and the gap of 2.3 eV is HSE06's by our DFT code.", "As the Fermi level rises through the gap, the defect's charge goes from +1 to 0. (+1/0) lies 2.15 eV above the valence-band top and 0.18 eV below the conduction-band bottom. No negative state was found to be stable in the gap (but no starting structure put a second electron into the first one's distortion).", "Counting from the valence-band top, the study from r²SCAN's energies, in the same gap, has (+1/0) at 2.06 eV. That study's energy at a charge of 0 isn't plain r²SCAN's, whose self-interaction tends to spread a carrier. The trapped electron's energy is taken from its orbital, as calculated in the same structure without that carrier. Not all of that study's levels are settled.", "At a charge of +1, it has 6 S at 2.53 to 2.63 Å, where Sc had 6 S at 2.56 to 2.65 Å. At a charge of 0, with one unpaired electron and 56% of the atoms' spin on one Zr, it has 6 S at 2.57 to 2.64 Å, where Sc had 6 S at 2.56 to 2.65 Å.", "Where Zr has a partly filled d or f shell, its levels are less sure, since its structures and spins come from semilocal functionals, and a hybrid too can misplace such a shell. At a charge of −1 the extra electrons spread widely from each of the search's usual starting structures that settled in PBEsol, whose conduction band lies too low. So four distorted starting structures were relaxed again at a k-point where that band lies 0.40 eV higher. None gave a settled structure with those electrons localised in the gap. A DX centre isn't ruled out."]}, "run_times": {"this_property": ["Our DFT code, r²SCAN single point (28 atoms, 20 k-points): 49 s on 4 vCPUs (Intel Xeon Platinum 8259CL).", "Our DFT code, HSE06 single point with band energies (28 atoms, 24 k-points, bands at 2 k-points): 4.1 min on 32 vCPUs (AMD EPYC).", "Our DFT code, r²SCAN single point with band energies (28 atoms, 48 k-points, bands at 4 k-points): 11 s on 16 vCPUs (AMD EPYC).", "Our DFT code, r²SCAN DFPT Γ-point phonons, permittivity and Born charges with their ground state (28 atoms, 24 k-points, further k-points of its own for the field's response): 2.6 min on 16 vCPUs (AMD EPYC).", "pydefect, finite-size charge corrections, 19 runs: 2 to 4 s each on 4 vCPUs (AMD EPYC), summing to 49 s.", "Its runs, timed or not, include those on the perfect crystal, and the semilocal search for the defect's structures."]}}